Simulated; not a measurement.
{"material": "HfSSe (Se–Hf–S from the bottom) on HfSSe (S–Hf–Se from the bottom), antiparallel", "series": ["One layer on HfSSe (S–Hf–Se from the bottom), antiparallel, on a common lattice: the upper layer changes", "HfSSe (Se–Hf–S from the bottom) on one layer, antiparallel, on a common lattice: the lower layer changes", "Bilayers of one compound, octahedral (T), in which one layer is the mirror image of the other: the compound changes"], "method": "Plane-wave PAW DFT in VASP, with static nuclei and a dipole correction, for a free-standing stack. It's relaxed in r²SCAN+rVV10 at 380 eV and 12×12 k-points, and again in each of rev-vdW-DF2, optB86b-vdW and LDA, on that method's own lattice. The lattice is the lone layer's. HSE06-D3(BJ) gives single points on the r²SCAN+rVV10 structures, at 350 eV and 9×9 k-points. The RPA is a single point on PBEsol's orbitals at the r²SCAN+rVV10 structures, at 350 eV and 6×6 k-points in a cell 21 Å high, extrapolated from a response of up to 150 eV, without its long-wave term. Levels are generalised Kohn–Sham ones, on the mesh and the lines of symmetry, or for HSE06 on its mesh and at the main method's edges and valleys. Spin–orbit coupling is left out unless it's named, and starts with spin were tried in r²SCAN+rVV10. Each layer's type of structure is assumed, and it may never have been made in that form. The whole upper layer is shifted along the cell's long diagonal, and at each shift only its mean place in the plane is held. Each stacking keeps its symmetry, which in the hollows is threefold. Barriers and stresses are read from a Fourier series through those energies and slopes. Real bilayers switch by moving their walls, so the barrier gives no coercive field. The FFT grids are set by hand, so that compared runs share them, and VASP warns wherever one is under its accurate size.", "definitions": "In the eclipsed stacking the facing anions lie over each other, and the hollow ones are a third and two thirds of the cell's long diagonal from it. A stacking's letters are its planes' sites from the bottom, with capitals for the anions and a space between layers. Two layers are parallel if the sites run the same way from the first plane of each to its second. The binding energy is against the layers alone on the same lattice, per area of one interface, and a spacing is between the facing planes of atoms. The potential's step is the electrostatic potential in the vacuum above less that below, and so is positive where the dipole points up. An electron's vacuum level is that much higher below than above. The polarisation is the dipole per area, which is ε₀ times the step. The moved electrons are those that cross the middle of a gap as the layers are put together.", "known_errors": ["Against measurements, r²SCAN+rVV10's mean absolute error, as a share of their mean, is 16% for the steps of BN's and four dichalcogenides' parallel stacks of 2 to 6 layers (chiefly Wang et al., arXiv:2108.07659, and Cao et al., arXiv:2407.20303; 14 values, mostly too low; 18% in changes between like cases, with 13 of 16 the right way; mark met); 2.8% for a BN bilayer's steps up to 1.7 GPa (arXiv:2609.30491; 5 values, mostly too high; 13% in changes between like cases, with 10 of 10 the right way; mark met); 6% for the splittings at K between the layers of WSe₂ (2 values; 36% in changes between like cases, with 1 of 1 the right way; mark met); 7% for bilayers' shear modes (10 values, mostly too low; 29% in changes between like cases, with 4 of 4 the right way; mark met); 6% for their breathing modes (7 values, mostly too low; 48% in changes between like cases, with 5 of 5 the right way; mark met); 51% for a shear wall's width in WS₂ (Weston et al., arXiv:1911.12664, who don't define it; 1 value, too high; mark missed); 0.3% for hexagonal layers' lattice constants, against their bulk crystals' (11 values, mostly too high; 2.2% in changes between like cases, with 53 of 53 the right way; mark met); 1.6% for the distances between layers' middles, against their bulk crystals' (13 values, mostly too high; 3.4% in changes between like cases, with 67 of 67 the right way; mark met). The marks are our own, and were set beforehand.", "Barriers and binding energies weren't checked against measurements. In an early sample of these bilayers, the bridge's energy differs from the RPA's by 6% (40 cases, and 30% at worst) in r²SCAN+rVV10, and by 77% (40 cases, mostly above, and 124% at worst) in HSE06-D3(BJ). Neither the RPA nor HSE06-D3(BJ) has its own spacings, on which that energy depends steeply.", "The LDA has no long-range dispersion. Its binding energies in an early sample of bilayers differ from r²SCAN+rVV10's by 34% (144 cases, mostly below, and 50% at worst).", "In an early sample, Quantum ESPRESSO differs from VASP by 7% (47 cases, mostly below, and at worst −9.9 against +1.9 mV) in the step, and 11% (56 cases, mostly below, and 18% at worst) in the bridge's energy. Each such percentage is the sum of the differences' sizes over the sum of the values'. A later case can differ by more than the sample's worst.", "A Janus layer's own step differs between the codes through Quantum ESPRESSO's potentials, which were made for PBE. In one MoSSe layer its step is 11% under VASP's with PseudoDojo's and 5% over with SG15's, while harder potentials move VASP's by under 2%.", "Band edges and gaps weren't checked against measurements. These methods' gaps, HSE06's included, are usually under a free layer's quasiparticle gap."], "layers_from_the_bottom": [{"layer": "HfSSe (S–Hf–Se from the bottom)", "structure": "octahedral (T)", "r²SCAN+rVV10": {"own_lattice_constant_A": 3.687, "strain_percent": 0.0, "size_of_its_own_step_V": 0.055}}, {"layer": "HfSSe (Se–Hf–S from the bottom)", "structure": "octahedral (T)", "r²SCAN+rVV10": {"own_lattice_constant_A": 3.687, "strain_percent": 0.0, "size_of_its_own_step_V": 0.055}}], "symmetry": "The two hollow stackings are each other's mirror images, with the same energy and opposite dipoles. So only the first is listed, and the bridge and the eclipsed stacking have no vertical dipole.", "lattice_constant_A": {"r²SCAN+rVV10": 3.687, "rev-vdW-DF2": 3.675, "optB86b-vdW": 3.669, "LDA": 3.618}, "binding_energy_in_the_lower_hollow_meV_per_A2": {"r²SCAN+rVV10": 16.64, "LDA": 11.88}, "stackings": {"first hollow": {"sites": "AbC AcB", "spacing_A": {"r²SCAN+rVV10": 3.203, "rev-vdW-DF2": 3.116, "optB86b-vdW": 3.123, "LDA": 2.974}, "potential's_step_mV": {"r²SCAN+rVV10": 65.5, "rev-vdW-DF2": 84.7, "optB86b-vdW": 82.9, "LDA": 116.5, "HSE06-D3(BJ)": 57.1}, "upward_force_left_on_the_upper_layer_eV_per_A_per_cell": {"HSE06-D3(BJ)": -0.122}, "electrons_moved_up_1e12_per_cm2": {"r²SCAN+rVV10": [-1.51]}, "rise_of_the_mean_potential_at_the_atoms_between_the_layers_mV": {"r²SCAN+rVV10": 55.0, "rev-vdW-DF2": 71.0, "rev-vdW-DF2 with spin–orbit coupling": 70.5, "optB86b-vdW": 69.9, "LDA": 96.0, "HSE06": 47.4}, "shear_mode_of_rigid_layers_per_cm": {"r²SCAN+rVV10": 12.7, "optB86b-vdW": 13.0, "LDA": 13.7}, "breathing_mode_of_rigid_layers_per_cm": {"r²SCAN+rVV10": 28.1, "rev-vdW-DF2": 28.9, "optB86b-vdW": 28.7, "LDA": 30.9}, "gap_eV": {"r²SCAN+rVV10": 1.074, "rev-vdW-DF2": 0.622, "rev-vdW-DF2 with spin–orbit coupling": 0.48, "optB86b-vdW": 0.617, "LDA": 0.386, "HSE06": 1.47}, "valence_and_conduction_edges_against_the_vacuum_above_eV": {"r²SCAN+rVV10": [-6.042, -4.968], "rev-vdW-DF2": [-5.816, -5.194], "rev-vdW-DF2 with spin–orbit coupling": [-5.679, -5.199], "optB86b-vdW": [-5.777, -5.159], "LDA": [-5.668, -5.282], "HSE06": [-6.271, -4.801]}, "their_places": {"r²SCAN+rVV10": ["Γ, with 76% and 24% on the layers from the bottom", "M, with 1% and 99% on the layers from the bottom"], "rev-vdW-DF2 with spin–orbit coupling": ["Γ, with 77% and 23% on the layers from the bottom", "M, with 2% and 98% on the layers from the bottom"], "HSE06": ["Γ, with 72% and 28% on the layers from the bottom", "M, with 5% and 95% on the layers from the bottom"]}}, "bridge": {"sites": "midway between the hollows", "energy_over_the_first_hollow_meV_per_cell": {"r²SCAN+rVV10": 12.86, "LDA": 13.54, "HSE06-D3(BJ)": 21.9, "RPA@PBEsol": 13.03}, "spacing_A": {"r²SCAN+rVV10": 3.298, "LDA": 3.068}, "upward_force_left_on_the_upper_layer_eV_per_A_per_cell": {"HSE06-D3(BJ)": -0.119}}, "eclipsed": {"sites": "AbC CbA", "energy_over_the_first_hollow_meV_per_cell": {"r²SCAN+rVV10": 67.39, "LDA": 62.94, "HSE06-D3(BJ)": 113.11}, "spacing_A": {"r²SCAN+rVV10": 3.749, "rev-vdW-DF2": 3.646, "optB86b-vdW": 3.648, "LDA": 3.538}, "upward_force_left_on_the_upper_layer_eV_per_A_per_cell": {"HSE06-D3(BJ)": -0.108}}}, "sliding_between_the_hollows": {"change_in_the_step_from_the_first_to_the_second_mV": {"r²SCAN+rVV10": -130.9, "rev-vdW-DF2": -169.4, "optB86b-vdW": -165.9, "LDA": -233.0, "HSE06-D3(BJ)": -114.1}, "half_the_change_in_polarisation_pC_per_m": {"r²SCAN+rVV10": 0.58, "rev-vdW-DF2": 0.75, "optB86b-vdW": 0.734, "LDA": 1.031, "HSE06-D3(BJ)": 0.505}, "methods_agree_on_that_change's_sign": "yes", "barrier_from_the_lower_hollow_meV_per_cell": {"r²SCAN+rVV10": 12.86, "LDA": 13.54}, "barrier_from_the_lower_hollow_meV_per_A2": {"r²SCAN+rVV10": 1.093, "LDA": 1.194}, "largest_shear_stress_out_of_the_lower_hollow_MPa": {"r²SCAN+rVV10": 258.0, "LDA": 291.0}}, "lone_wall_between_opposite_domains": {"model": "These are worked out from each method's sliding curve and the layer's stiffness, by the continuum Frenkel–Kontorova model of two flat sheets that share the strain, and not from a cell with a wall in it. A shear wall runs along the slip, and a tensile one across it. The width is the slip over its steepest gradient.", "layer's_C11_and_C12_N_per_m": {"r²SCAN+rVV10": [84.5, 15.9], "rev-vdW-DF2": [77.6, 14.8], "optB86b-vdW": [78.3, 15.2], "LDA": [80.6, 15.5]}, "shear_wall's_energy_eV_per_nm": {"r²SCAN+rVV10": 0.688, "optB86b-vdW": 0.671, "LDA": 0.69}, "shear_wall's_width_nm": {"r²SCAN+rVV10": 4.71, "optB86b-vdW": 4.39, "LDA": 4.31}, "tensile_wall's_energy_eV_per_nm": {"r²SCAN+rVV10": 1.079, "optB86b-vdW": 1.056, "LDA": 1.086}, "tensile_wall's_width_nm": {"r²SCAN+rVV10": 7.39, "optB86b-vdW": 6.92, "LDA": 6.78}}, "r²SCAN+rVV10_along_the_long_diagonal": {"shift_from_the_eclipsed_stacking_A": [0.0, 1.064, 2.129, 2.661, 3.193], "energy_meV_per_cell": [67.39, 40.9, 0.0, 7.32, 12.86], "spacing_A": [3.749, 3.504, 3.203, 3.256, 3.298], "potential's_step_mV": [0.0, 13.6, 65.5, 43.5, 0.0]}, "r²SCAN+rVV10_structure_in_the_first_hollow": {"cell_A": [[3.1928, -1.8434, 0.0], [3.1928, 1.8434, 0.0], [0.0, 0.0, 24.0]], "fractional_positions": {"S": "0.0000 0.0000 0.3085; 0.3333 0.3333 0.6915", "Hf": "0.3333 0.3333 0.3663; 0.6667 0.6667 0.6337", "Se": "0.6667 0.6667 0.4333; 0.0000 0.0000 0.5667"}}, "run_times": ["r²SCAN+rVV10 relaxation in VASP, 7 runs (3 to 6 atoms): 65 to 326 s each on 8 vCPUs (AMD EPYC, Intel Xeon).", "r²SCAN+rVV10 relaxation in VASP, 4 runs (6 atoms): 255 to 465 s each on 16 vCPUs (AMD EPYC, Intel Xeon).", "r²SCAN+rVV10 single point and bands in VASP (6 atoms): 153 s on 16 vCPUs (AMD EPYC).", "r²SCAN+rVV10 single points in VASP, 2 runs (6 atoms): 167 to 791 s each on 8 vCPUs (AMD EPYC).", "rev-vdW-DF2 relaxation in VASP, 9 runs (3 to 6 atoms): 26 to 539 s each on 8 vCPUs (AMD EPYC, Intel Xeon).", "rev-vdW-DF2 single point and bands in VASP (6 atoms): 120 s on 8 vCPUs (Intel Xeon).", "rev-vdW-DF2 single point and bands with spin–orbit coupling in VASP (6 atoms): 244 s on 16 vCPUs (AMD EPYC).", "rev-vdW-DF2 single points in VASP (6 atoms): 328 s on 8 vCPUs (Intel Xeon).", "optB86b-vdW relaxation in VASP, 9 runs (3 to 6 atoms): 49 to 1,034 s each on 8 vCPUs (AMD EPYC, Intel Xeon).", "optB86b-vdW single point and bands in VASP (6 atoms): 133 s on 8 vCPUs (AMD EPYC).", "optB86b-vdW single points in VASP (6 atoms): 255 s on 8 vCPUs (AMD EPYC).", "LDA relaxation in VASP, 9 runs (3 to 6 atoms): 19 to 416 s each on 8 vCPUs (AMD EPYC).", "LDA single point and bands in VASP (6 atoms): 142 s on 8 vCPUs (AMD EPYC).", "LDA single points in VASP (6 atoms): 321 s on 8 vCPUs (AMD EPYC).", "HSE06-D3(BJ) single point in VASP, 3 runs (6 atoms): 701 to 996 s each on 32 vCPUs (AMD EPYC).", "r²SCAN+rVV10 single points with spin in VASP (6 atoms): 424 s on 8 vCPUs (AMD EPYC).", "r²SCAN+rVV10 single points of the layers, together and alone, in VASP (6 atoms): 198 s on 8 vCPUs (AMD EPYC).", "RPA single point on PBEsol's orbitals in VASP, 2 runs (6 atoms): 2,700 to 4,987 s each on 32 vCPUs (AMD EPYC)."]}